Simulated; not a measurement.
{"formula": "Na4PbGe2S6", "space_group": "C2", "property": "band gap", "method": {"name": "HSE06, without phonons or spin–orbit coupling, but for the values that name the coupling", "program": "dft", "known_error": "In our tests on 56 compounds of Tl, Pb or Bi, HSE06 without spin–orbit coupling missed the measured gap by 0.5 eV on average, and was usually too wide."}, "notes": ["The change that spin–orbit coupling makes to the gap is from HSE06 made self-consistent with it.", "In our tests on 16 gaps under 4 eV, HSE06 with the coupling was 0.2 eV narrower than measured on average, and it can be 1 eV narrower in an ionic crystal.", "Coordinates of k are in the reciprocal axes of the conventional cell."], "values": {"band_gap_eV": 2.8, "gap_type": "direct", "valence_top_at": "zone-boundary point k = (0, 0, 0.5)", "conduction_bottom_at": "zone-boundary point k = (0, 0, 0.5)", "least_direct_gap_eV": 2.8, "band_gap_with_spin_orbit_eV": 2.48, "gap_type_with_spin_orbit": "indirect", "least_direct_gap_with_spin_orbit_eV": 2.64}, "measured": ["Measured on Na8Pb2(Ge2S6)2 (monoclinic): band gap 2.43 eV."], "structure": {"cell": {"a": 6.838, "b": 11.801, "c": 7.715, "beta": 107.12}, "sites": [["Na", "2a", 0, 0, 0], ["Na", "2a", 0, 0.3213, 0], ["Na", "2a", 0, 0.6449, 0], ["Na", "2b", 0, 0.4883, 0.5], ["Pb", "2b", 0, 0.1572, 0.5], ["Ge", "4c", 0.0524, 0.8223, 0.6629], ["S", "4c", 0.2265, 0.8229, 0.2455], ["S", "4c", 0.2403, 0.9774, 0.7535], ["S", "4c", 0.2375, 0.6659, 0.7523]], "relaxed_in": "r²SCAN", "starting_structure": "a calculated one from the Materials Project"}, "ground_state": {"method": "r²SCAN", "program": "dft", "energy_above_hull_meV_per_atom": 0, "band_gap_eV": 2.36, "band_gap_with_spin_orbit_eV": 2.08, "magnetic_order": "none"}, "run_times": {"this_property": ["HSE06 single point with band energies, 2 runs (13 atoms): 9 s (18 k-points, bands at 2 k-points) and 14 s (36 k-points, bands at 4 k-points) on 16 vCPUs (AMD EPYC).", "HSE06+SOC single point with band energies (13 atoms, 18 k-points, bands at 2 k-points): 99 s on 16 vCPUs (AMD EPYC).", "Together these used 33 vCPU-minutes."]}}